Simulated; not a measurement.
{"material": "amorphous SiO₂/largely crystalline HfO₂ with an oxide layer of 50% Sn and 50% Ti, at 10.9×10¹⁴ cations/cm²", "family": "thinner and thicker dipole layers between amorphous silica and largely crystalline hafnia", "design": {"dopant": "Ti", "codopant": "Sn", "share": 50, "cations": 12}, "added_cations_1e14_per_cm2": {"Sn": 5.44, "Ti": 5.44}, "method": "Learned potentials made this structure. NEP89 quenched the two films, and PET-MAD relaxed them, and then, with every mass set to 25 u, melted the middle of the stack at 5000 K, held it at 3200 K for 4.5 ps, cooled it to 1400 K in 9 ps and then to 100 K, and relaxed it. r²SCAN at 500 eV (PAW, Γ point, dipole correction) then relaxed it for up to 12 steps, towards 0.12 eV/Å. Atoms tagged 0 stayed where the potentials put them, and those tagged 2 moved as one body. The undoped stacks' and crystalline oxides' values were calculated beforehand in the DFT code, with the same PAW files. A threshold shift is the vacuum step of a blank, which is the same stack with a layer of HfO₂, less this stack's. The blank's layer has as many cations as this one. What HSE06 adds to the blank is taken from a blank with eight. No cell was tested for whether bonds still join the silica to the hafnia.", "check_against_measurements": "At this dose the method failed its check. With La, Al and Y, mean shifts from the blank were 0.37 V off, where predicting no shift gives 0.29, though the three came out in the measured order. From the stack with no layer, which wasn't the check's zero, they were 0.20 V off. The measured values were interpolated or scaled from other doses, and the other elements and quantities are unchecked at this one. No measured shift was compared for Sn. Measured with Ti alone, in other stacks: about +0.25 V for 1 nm of its oxide (Maeng et al., Applied Physics Letters 96, 082905, 2010).", "limits": "There is no silicon channel, gate metal or fixed charge, and the layer was put at the interface by hand. The potentials have no explicit long-range electrostatics. PET-MAD's energies favour large dipoles more than r²SCAN's do, so it probably exaggerates differences between layers. The slab's free faces can set its gap. The melt's height is fixed by an assumed volume for each oxide, which the added thickness mostly repeats.", "note": "This is one small glass. Its step scatters from glass to glass by 0.6 to 1.2 V, depending on the layer, so only the mean of many is a prediction. A state's shares are as the DFT code divides it among the atoms, and another division would give other shares.", "zero_of_the_shifts": "The blank only adds HfO₂ to HfO₂, which should shift nothing, yet its vacuum step lies 0.41 ± 0.05 V from that of the stack with no layer, for an unknown cause. So the zero of these shifts is unsure by about that much, and those from the blank were mostly more negative than the measured ones. This layer's mean shift is negative from the blank and positive from the stack with no layer, so the calculation doesn't show which way it moves a threshold.", "threshold_shift_of_all_cells_V": {"mean": -0.137, "standard_error": 0.065, "cells": 120, "mean_from_the_stack_with_no_layer": 0.294}, "r2SCAN": {"vacuum_step_hafnia_less_silica_eV": -1.386, "slab_gap_eV": 3.212, "highest_filled_state_shares": {"Si": 0.0, "O": 0.95, "Hf": 0.04, "Sn": 0.0, "Ti": 0.01}, "lowest_empty_state_shares": {"Si": 0.0, "O": 0.24, "Hf": 0.03, "Sn": 0.06, "Ti": 0.67}, "threshold_shift_V": -0.412, "largest_force_left_eV_per_angstrom": 0.098, "dopants": {"Sn": {"effective_coordination_number": 5.09, "oxygen_bond_angstrom": 2.021, "share_of_its_oxygens_on_Si": 0.12, "share_of_its_oxygens_on_Hf": 0.58}, "Ti": {"effective_coordination_number": 4.48, "oxygen_bond_angstrom": 1.881, "share_of_its_oxygens_on_Si": 0.08, "share_of_its_oxygens_on_Hf": 0.6}}, "Si_O_Si_bridges": 45, "oxygens_on_one_Si": 6, "O_O_bonds": 0}, "structure_from_the_learned_potentials": {"cell_angstrom": [10.5, 10.5, 31.0], "elements": "Si O Si O O O O Si Si Si O Si Si O O O O O Si O O O Si Si O O Si O O Si Si O Si O O O O O Si O O Si O O O O O Si Si O O O O Si Si O O O O O O Si Si O O O O Si O Si O O O Hf Hf O Hf Hf O Hf Hf O O O O O O O O O Hf Hf Hf O O O O O O O Hf Hf Hf Hf O O O O Hf O O O Hf O O Hf O O O O O Hf O O O O O Hf O O O O Hf O Hf Hf Hf Hf O O O O O Hf O Sn Sn O O O Ti O O O Sn Ti O O Ti O O O O O O Ti O O O Sn O O Sn O O Sn O Ti O Ti", "tags": "111110010000110110011101010101100001001110000101001011000001110010111011222111211211211111222111121211121212111112122212112122121112111112111221111111111111111111111111111111111111", "positions_angstrom": [[6.361, 6.794, 9.803], [5.938, 3.987, 18.658], [2.125, 6.134, 12.153], [5.43, 3.384, 12.693], [7.423, 0.493, 10.204], [4.228, 0.771, 6.156], [3.615, 0.023, 8.511], [10.117, 6.452, 10.236], [8.544, 1.323, 6.272], [1.654, 8.799, 6.777], [7.317, 7.693, 6.254], [6.32, 3.353, 6.308], [7.858, 4.519, 10.834], [7.355, 3.343, 9.884], [10.498, 6.438, 8.698], [6.695, 5.627, 10.913], [9.258, 5.093, 10.354], [3.289, 8.769, 6.607], [4.272, 9.977, 7.126], [6.754, 8.134, 10.602], [0.02, 7.983, 14.116], [9.094, 3.064, 16.617], [1.027, 1.058, 5.988], [5.846, 3.032, 9.349], [3.034, 5.487, 8.173], [5.15, 2.003, 10.378], [7.544, 6.204, 6.896], [9.245, 7.756, 10.549], [8.376, 9.32, 8.137], [4.481, 2.368, 11.844], [1.158, 4.007, 14.249], [3.107, 3.1, 7.282], [0.102, 6.146, 7.118], [7.594, 2.522, 5.724], [7.888, 10.376, 5.856], [2.963, 2.888, 11.461], [9.104, 5.886, 6.589], [1.35, 9.315, 8.318], [1.663, 2.617, 10.532], [9.726, 0.094, 10.187], [0.816, 6.468, 11.273], [2.081, 4.222, 7.818], [1.308, 1.248, 7.593], [0.946, 4.78, 6.81], [2.177, 1.953, 5.209], [4.767, 8.782, 13.694], [8.712, 1.345, 7.917], [8.583, 0.297, 11.376], [7.343, 9.203, 6.857], [6.665, 4.953, 6.316], [6.769, 0.66, 15.105], [1.139, 9.95, 5.729], [4.309, 1.02, 12.725], [3.903, 5.602, 9.543], [8.544, 0.18, 9.041], [5.803, 9.532, 7.248], [6.145, 2.661, 7.787], [0.892, 7.412, 6.468], [7.179, 6.339, 8.475], [5.545, 5.894, 14.185], [1.552, 3.633, 9.256], [9.604, 2.881, 12.45], [2.012, 0.276, 8.705], [4.918, 3.121, 5.472], [3.217, 5.745, 11.0], [10.025, 1.533, 5.628], [1.787, 1.05, 10.091], [8.046, 8.051, 11.591], [4.892, 4.331, 9.434], [3.613, 2.255, 5.982], [4.819, 6.927, 9.394], [3.323, 3.881, 18.145], [2.045, 9.619, 23.942], [9.051, 7.948, 25.072], [0.312, 5.511, 23.464], [7.274, 6.74, 21.622], [9.005, 2.496, 22.852], [2.275, 2.442, 18.914], [9.06, 4.522, 23.969], [4.726, 0.184, 17.556], [5.431, 7.639, 21.243], [7.302, 6.703, 25.2], [3.785, 3.48, 22.674], [7.288, 1.121, 22.761], [5.549, 1.556, 24.646], [5.658, 6.69, 19.486], [5.8, 9.617, 20.637], [1.026, 8.279, 19.225], [8.502, 9.489, 21.014], [2.227, 3.755, 20.476], [3.792, 0.22, 24.479], [7.293, 0.22, 24.49], [5.548, 7.956, 25.065], [3.757, 6.193, 21.492], [0.335, 6.106, 21.386], [1.931, 0.719, 20.403], [3.665, 9.362, 18.558], [3.804, 9.142, 25.782], [0.22, 2.545, 19.191], [9.052, 1.552, 24.662], [0.029, 0.097, 20.872], [6.628, 4.362, 14.019], [3.915, 0.104, 20.7], [3.812, 5.515, 23.462], [2.091, 2.726, 14.618], [2.051, 1.556, 24.644], [6.611, 0.266, 18.073], [2.04, 7.049, 23.265], [4.169, 4.969, 19.579], [3.855, 0.992, 22.519], [6.367, 3.426, 15.743], [8.979, 7.201, 19.307], [2.015, 2.691, 22.886], [5.562, 4.528, 23.959], [3.922, 0.991, 15.821], [0.291, 0.218, 24.489], [5.542, 7.048, 23.26], [3.801, 6.701, 25.203], [6.062, 1.859, 20.766], [0.297, 9.138, 25.79], [0.254, 2.87, 11.324], [7.404, 0.464, 20.087], [7.291, 9.141, 25.791], [9.005, 1.538, 21.014], [2.061, 4.526, 23.961], [0.302, 6.697, 25.209], [7.361, 3.61, 22.415], [7.317, 5.512, 23.462], [0.255, 3.618, 22.319], [5.501, 4.351, 21.023], [8.029, 6.942, 12.741], [5.55, 9.621, 23.93], [9.826, 8.517, 17.915], [2.872, 6.564, 19.225], [0.049, 4.405, 20.077], [9.089, 7.628, 21.235], [5.607, 2.613, 22.844], [2.048, 7.951, 25.071], [4.029, 1.383, 19.066], [0.418, 8.766, 21.645], [0.388, 1.109, 22.667], [9.054, 7.045, 23.264], [9.045, 9.615, 23.945], [1.958, 7.47, 21.015], [0.865, 4.996, 15.472], [2.518, 7.904, 17.79], [9.722, 1.532, 17.72], [1.023, 8.564, 16.632], [0.275, 5.15, 18.32], [1.803, 4.804, 13.022], [7.372, 9.859, 16.291], [5.872, 6.67, 16.877], [7.938, 5.151, 17.648], [8.421, 5.23, 14.874], [5.096, 0.106, 14.239], [2.118, 1.161, 15.465], [2.435, 7.327, 13.198], [7.649, 8.526, 17.766], [1.68, 8.284, 14.647], [7.326, 8.408, 15.083], [3.491, 8.746, 21.319], [7.855, 2.261, 18.742], [8.258, 3.894, 12.318], [9.15, 10.367, 16.564], [10.248, 3.269, 13.849], [7.052, 6.818, 18.147], [9.674, 10.435, 18.983], [1.299, 1.421, 17.122], [5.327, 9.317, 16.254], [5.17, 7.538, 15.198], [3.198, 7.519, 15.894], [8.878, 1.445, 12.443], [9.744, 5.032, 16.614], [9.423, 7.046, 16.51], [8.256, 9.506, 12.272], [8.781, 7.18, 14.558], [8.601, 4.387, 20.351], [7.173, 3.495, 17.35], [1.857, 10.144, 14.525], [6.951, 3.534, 20.254]]}, "structure_after_r2SCAN": {"cell_angstrom": [10.5, 10.5, 31.0], "elements": "Si O Si O O O O Si Si Si O Si Si O O O O O Si O O O Si Si O O Si O O Si Si O Si O O O O O Si O O Si O O O O O Si Si O O O O Si Si O O O O O O Si Si O O O O Si O Si O O O Hf Hf O Hf Hf O Hf Hf O O O O O O O O O Hf Hf Hf O O O O O O O Hf Hf Hf Hf O O O O Hf O O O Hf O O Hf O O O O O Hf O O O O O Hf O O O O Hf O Hf Hf Hf Hf O O O O O Hf O Sn Sn O O O Ti O O O Sn Ti O O Ti O O O O O O Ti O O O Sn O O Sn O O Sn O Ti O Ti", "tags": "111110010000110110011101010101100001001110000101001011000001110010111011222111211211211111222111121211121212111112122212112122121112111112111221111111111111111111111111111111111111", "positions_angstrom": [[6.368, 6.768, 9.811], [5.814, 3.801, 18.55], [2.122, 6.005, 12.163], [5.43, 3.232, 12.613], [7.426, 0.467, 10.22], [4.228, 0.771, 6.156], [3.615, 0.023, 8.511], [10.118, 6.359, 10.234], [8.544, 1.323, 6.272], [1.654, 8.799, 6.777], [7.317, 7.693, 6.254], [6.32, 3.353, 6.308], [7.809, 4.476, 10.812], [7.292, 3.27, 9.919], [10.498, 6.438, 8.698], [6.647, 5.579, 10.912], [9.162, 5.063, 10.245], [3.289, 8.769, 6.607], [4.272, 9.977, 7.126], [6.851, 8.088, 10.585], [-0.061, 7.827, 14.079], [8.961, 2.809, 16.53], [1.027, 1.058, 5.988], [5.799, 2.994, 9.338], [3.034, 5.487, 8.173], [5.069, 1.923, 10.298], [7.544, 6.204, 6.896], [9.383, 7.732, 10.608], [8.376, 9.32, 8.137], [4.435, 2.26, 11.778], [1.209, 3.88, 14.274], [3.107, 3.1, 7.282], [0.102, 6.146, 7.118], [7.594, 2.522, 5.724], [7.888, 10.376, 5.856], [2.936, 2.852, 11.45], [9.104, 5.886, 6.589], [1.35, 9.315, 8.318], [1.644, 2.6, 10.506], [9.732, 0.075, 10.18], [0.753, 6.12, 11.319], [2.081, 4.222, 7.818], [1.308, 1.248, 7.593], [0.946, 4.78, 6.81], [2.177, 1.953, 5.209], [4.644, 8.66, 13.664], [8.712, 1.345, 7.917], [8.598, 0.254, 11.377], [7.343, 9.203, 6.857], [6.665, 4.953, 6.316], [6.599, 0.446, 15.135], [1.139, 9.95, 5.729], [4.245, 0.908, 12.656], [3.906, 5.594, 9.54], [8.544, 0.18, 9.041], [5.803, 9.532, 7.248], [6.145, 2.661, 7.787], [0.892, 7.412, 6.468], [7.179, 6.339, 8.475], [5.484, 5.772, 14.031], [1.547, 3.624, 9.244], [9.602, 2.853, 12.414], [2.012, 0.276, 8.705], [4.918, 3.121, 5.472], [3.214, 5.712, 10.994], [10.025, 1.533, 5.628], [1.766, 1.033, 10.09], [8.131, 8.001, 11.587], [4.869, 4.305, 9.435], [3.613, 2.255, 5.982], [4.825, 6.921, 9.417], [3.07, 3.552, 18.271], [1.783, 9.276, 23.875], [8.789, 7.605, 25.005], [0.05, 5.168, 23.397], [7.027, 6.385, 21.549], [8.733, 2.158, 22.808], [2.049, 2.038, 18.931], [8.798, 4.179, 23.902], [4.583, -0.126, 17.546], [5.199, 7.322, 21.203], [7.04, 6.36, 25.133], [3.539, 3.154, 22.637], [7.016, 0.745, 22.682], [5.287, 1.213, 24.579], [5.467, 6.449, 19.401], [5.566, 9.281, 20.62], [0.834, 7.928, 19.13], [8.277, 9.139, 20.999], [1.81, 3.103, 20.641], [3.53, -0.123, 24.412], [7.031, -0.123, 24.424], [5.286, 7.613, 24.999], [3.53, 5.816, 21.388], [0.114, 5.735, 21.313], [1.677, 0.24, 20.273], [3.504, 9.039, 18.517], [3.541, 8.799, 25.715], [-0.028, 2.155, 19.131], [8.79, 1.209, 24.595], [-0.224, -0.256, 20.827], [6.57, 4.233, 13.941], [3.648, -0.293, 20.638], [3.55, 5.172, 23.395], [2.068, 2.548, 14.628], [1.788, 1.213, 24.577], [6.448, -0.107, 18.098], [1.778, 6.706, 23.198], [4.101, 4.751, 19.451], [3.608, 0.645, 22.432], [6.238, 3.269, 15.629], [8.801, 6.932, 19.238], [1.751, 2.377, 22.773], [5.3, 4.185, 23.892], [3.8, 0.73, 15.818], [0.028, -0.125, 24.422], [5.28, 6.705, 23.193], [3.539, 6.358, 25.136], [5.868, 1.548, 20.681], [0.035, 8.795, 25.724], [0.227, 2.861, 11.272], [7.183, 0.106, 20.086], [7.029, 8.798, 25.724], [8.746, 1.232, 20.948], [1.799, 4.183, 23.894], [0.04, 6.354, 25.142], [7.095, 3.265, 22.348], [7.054, 5.169, 23.395], [-0.062, 3.289, 22.315], [5.247, 3.99, 20.928], [8.07, 6.843, 12.684], [5.288, 9.278, 23.863], [9.674, 8.242, 17.858], [2.7, 6.268, 19.124], [-0.184, 3.981, 20.078], [8.858, 7.27, 21.17], [5.334, 2.264, 22.772], [1.785, 7.608, 25.004], [3.827, 1.034, 19.048], [0.184, 8.395, 21.542], [0.13, 0.761, 22.587], [8.792, 6.702, 23.197], [8.783, 9.272, 23.878], [1.724, 7.099, 20.92], [0.857, 4.796, 15.541], [2.346, 7.623, 17.709], [9.481, 1.234, 17.657], [0.928, 8.447, 16.576], [0.091, 4.781, 18.348], [1.964, 4.715, 13.14], [7.212, 9.563, 16.236], [5.688, 6.358, 16.768], [7.829, 4.923, 17.534], [8.358, 5.032, 14.815], [4.948, -0.02, 14.188], [1.996, 0.965, 15.453], [2.366, 7.271, 13.128], [7.508, 8.18, 17.636], [1.588, 8.163, 14.596], [7.215, 8.161, 15.002], [3.253, 8.364, 21.287], [7.639, 1.981, 18.587], [8.256, 3.855, 12.285], [8.982, 10.093, 16.498], [10.283, 3.242, 13.789], [6.864, 6.516, 18.051], [9.408, 10.119, 18.939], [1.127, 1.152, 17.076], [5.218, 9.017, 16.257], [5.022, 7.336, 15.115], [3.056, 7.304, 15.81], [8.899, 1.406, 12.446], [9.669, 4.757, 16.581], [9.43, 6.782, 16.447], [8.302, 9.457, 12.276], [8.731, 6.976, 14.531], [8.366, 4.052, 20.285], [7.044, 3.273, 17.234], [1.751, 10.016, 14.425], [6.73, 3.2, 20.176]]}, "run_times": ["melt and quench of 2 cells with the learned potential PET-MAD, 64 runs (180 atoms): 2,502 to 6,397 s each on 4 vCPUs (AMD EPYC, Intel Xeon).", "r²SCAN relaxation, 127 runs (180 atoms): 124 to 801 s each on 16 vCPUs (AMD EPYC, Intel Xeon).", "HSE06 single point, 4 runs (180 atoms): 538 to 1,555 s each on 16 vCPUs (AMD EPYC, Intel Xeon)."]}